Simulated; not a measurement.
{"series": "infrared bands: dissociative adsorption, as the site's atoms change (reaction: Si₂H₆(g) → SiH₃* + SiH₃*; crystal: Si; face: (001)-2×1; cover of the other sites: H; site: neighbouring atoms of two dimers in one row)", "what_changes": "the site's atoms", "about": "These values are gathered from the members' own records, and the series may have further members that aren't given here. A pair of members is compared in the methods that have both. The methods disagree on it if two put it in opposite orders, each by more than any stated margin, and it's otherwise too close to tell if one is within that margin. Signs are counted likewise. A percentage is null where the mean size is within the margin. Agreement between methods doesn't show that they're right.", "quantities": [{"quantity": "the harmonic wavenumber of the mean M–H stretch of MH₃, after the step, in cm⁻¹", "methods_and_checks": ["Plane-wave PAW DFT on slabs in VASP 6.6.1, with each method's force constants at its own minimum, for the atoms around the named group alone. In the quantity's name, M stands for an added group's central atom, A for one of the face's own atoms other than C, N, O or a chalcogen, and Hal for a halogen. A mean is over r²SCAN+rVV10's modes of that motion, by our code's assignment, whatever their phase or intensity, so neither it nor a highest mode need be where a member's band peaks. The other methods' modes are matched to those. Anharmonicity, which these values lack, lowers a stretch of H by about 4%, or more if it's hydrogen-bonded. Against 31 measured bands of groups on semiconductors, r²SCAN+rVV10's wavenumbers (with anharmonicity for stretches of H, and otherwise harmonic) are a median 0.6% off, or 12 cm⁻¹, with 12 too high. 30 are within 6%, and the worst is 7% off. Of 23 differences of 20 cm⁻¹ or more between like bands, 23 have the right sign, and their median error is 30%. That passed our marks, which were a median of 2.5%, nine in ten within 6%, four signs in five, and differences to 50%."], "members": [{"member": "at neighbouring atoms of two dimers in one row (bare Ge and bare Ge)", "note": "Here it's the mean Si–H stretch of SiH₃ on Ge.", "r²SCAN+rVV10": 2210.0, "rev-vdW-DF2": 2141.0, "PBEsol": 2141.0}, {"member": "at neighbouring atoms of two dimers in one row (bare Si and bare Ge)", "note": "Here it mixes the Si–H stretch of SiH₃ on Si (50%) and the Si–H stretch of SiH₃ on Ge (50%).", "r²SCAN+rVV10": 2206.0, "rev-vdW-DF2": 2136.0, "PBEsol": 2142.0}], "agreement": {"margin": 10.0, "all methods": {"on_each_member's_sign": {"agree": 2, "disagree": 0}, "on_each_pair's_order": {"agree": 0, "disagree": 0, "too_close_to_tell": 1}}, "rev-vdW-DF2 against r²SCAN+rVV10": {"on_each_member's_sign": {"agree": 2, "disagree": 0}, "on_each_pair's_order": {"agree": 0, "disagree": 0, "too_close_to_tell": 1}, "mean_difference": -69.5, "mean_absolute_difference_as_percent_of_the_mean_size": 3.1, "mean_absolute_difference_in_changes_between_members_as_percent_of_their_mean_size": null}, "PBEsol against r²SCAN+rVV10": {"on_each_member's_sign": {"agree": 2, "disagree": 0}, "on_each_pair's_order": {"agree": 0, "disagree": 0, "too_close_to_tell": 1}, "mean_difference": -66.5, "mean_absolute_difference_as_percent_of_the_mean_size": 3.0, "mean_absolute_difference_in_changes_between_members_as_percent_of_their_mean_size": null}}}, {"quantity": "the harmonic wavenumber of the mean umbrella of MH₃, after the step, in cm⁻¹", "methods_and_checks": ["Plane-wave PAW DFT on slabs in VASP 6.6.1, with each method's force constants at its own minimum, for the atoms around the named group alone. In the quantity's name, M stands for an added group's central atom, A for one of the face's own atoms other than C, N, O or a chalcogen, and Hal for a halogen. A mean is over r²SCAN+rVV10's modes of that motion, by our code's assignment, whatever their phase or intensity, so neither it nor a highest mode need be where a member's band peaks. The other methods' modes are matched to those. Anharmonicity, which these values lack, lowers a stretch of H by about 4%, or more if it's hydrogen-bonded. Against 31 measured bands of groups on semiconductors, r²SCAN+rVV10's wavenumbers (with anharmonicity for stretches of H, and otherwise harmonic) are a median 0.6% off, or 12 cm⁻¹, with 12 too high. 30 are within 6%, and the worst is 7% off. Of 23 differences of 20 cm⁻¹ or more between like bands, 23 have the right sign, and their median error is 30%. That passed our marks, which were a median of 2.5%, nine in ten within 6%, four signs in five, and differences to 50%."], "members": [{"member": "at neighbouring atoms of two dimers in one row (bare Ge and bare Ge)", "note": "Here it's the mean umbrella of SiH₃ on Ge.", "r²SCAN+rVV10": 855.0, "rev-vdW-DF2": 825.0, "PBEsol": 801.0}, {"member": "at neighbouring atoms of two dimers in one row (bare Si and bare Ge)", "note": "Here it mixes the umbrella of SiH₃ on Ge (50%) and the umbrella of SiH₃ on Si (50%).", "r²SCAN+rVV10": 858.0, "rev-vdW-DF2": 830.0, "PBEsol": 802.0}], "agreement": {"margin": 10.0, "all methods": {"on_each_member's_sign": {"agree": 2, "disagree": 0}, "on_each_pair's_order": {"agree": 0, "disagree": 0, "too_close_to_tell": 1}}, "rev-vdW-DF2 against r²SCAN+rVV10": {"on_each_member's_sign": {"agree": 2, "disagree": 0}, "on_each_pair's_order": {"agree": 0, "disagree": 0, "too_close_to_tell": 1}, "mean_difference": -29.0, "mean_absolute_difference_as_percent_of_the_mean_size": 3.4, "mean_absolute_difference_in_changes_between_members_as_percent_of_their_mean_size": null}, "PBEsol against r²SCAN+rVV10": {"on_each_member's_sign": {"agree": 2, "disagree": 0}, "on_each_pair's_order": {"agree": 0, "disagree": 0, "too_close_to_tell": 1}, "mean_difference": -55.0, "mean_absolute_difference_as_percent_of_the_mean_size": 6.4, "mean_absolute_difference_in_changes_between_members_as_percent_of_their_mean_size": null}}}, {"quantity": "the harmonic wavenumber of the highest heavy-atom stretch of MH₃, after the step, in cm⁻¹", "methods_and_checks": ["Plane-wave PAW DFT on slabs in VASP 6.6.1, with each method's force constants at its own minimum, for the atoms around the named group alone. In the quantity's name, M stands for an added group's central atom, A for one of the face's own atoms other than C, N, O or a chalcogen, and Hal for a halogen. A mean is over r²SCAN+rVV10's modes of that motion, by our code's assignment, whatever their phase or intensity, so neither it nor a highest mode need be where a member's band peaks. The other methods' modes are matched to those. Anharmonicity, which these values lack, lowers a stretch of H by about 4%, or more if it's hydrogen-bonded. Against 31 measured bands of groups on semiconductors, r²SCAN+rVV10's wavenumbers (with anharmonicity for stretches of H, and otherwise harmonic) are a median 0.6% off, or 12 cm⁻¹, with 12 too high. 30 are within 6%, and the worst is 7% off. Of 23 differences of 20 cm⁻¹ or more between like bands, 23 have the right sign, and their median error is 30%. That passed our marks, which were a median of 2.5%, nine in ten within 6%, four signs in five, and differences to 50%."], "members": [{"member": "at neighbouring atoms of two dimers in one row (bare Ge and bare Ge)", "note": "Here it's the highest heavy-atom stretch of SiH₃ on Ge.", "r²SCAN+rVV10": 349.0, "rev-vdW-DF2": 336.0, "PBEsol": 342.0}, {"member": "at neighbouring atoms of two dimers in one row (bare Si and bare Ge)", "note": "Here it's the highest heavy-atom stretch of SiH₃ on Si.", "r²SCAN+rVV10": 463.0, "rev-vdW-DF2": 448.0, "PBEsol": 453.0}], "agreement": {"margin": 10.0, "all methods": {"on_each_member's_sign": {"agree": 2, "disagree": 0}, "on_each_pair's_order": {"agree": 1, "disagree": 0}}, "rev-vdW-DF2 against r²SCAN+rVV10": {"on_each_member's_sign": {"agree": 2, "disagree": 0}, "on_each_pair's_order": {"agree": 1, "disagree": 0}, "mean_difference": -14.0, "mean_absolute_difference_as_percent_of_the_mean_size": 3.4, "mean_absolute_difference_in_changes_between_members_as_percent_of_their_mean_size": 1.8}, "PBEsol against r²SCAN+rVV10": {"on_each_member's_sign": {"agree": 2, "disagree": 0}, "on_each_pair's_order": {"agree": 1, "disagree": 0}, "mean_difference": -8.5, "mean_absolute_difference_as_percent_of_the_mean_size": 2.1, "mean_absolute_difference_in_changes_between_members_as_percent_of_their_mean_size": 2.6}}}]}